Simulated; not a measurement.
{"formula": "Hf3N", "space_group": "R-3c", "property": "Bader charges", "method": {"name": "r²SCAN, with Bader's analysis of the density", "program": "our DFT code", "known_error": "In our tests on over 100 crystals, our DFT code's and VASP's mean charges of an element differed by 0.01 e in the median, and by about 0.3 e at most, in perchlorates, where our DFT code's match a calculation with all the electrons."}, "notes": ["A Bader charge is not an oxidation state: in a salt it's usually smaller, and in an alloy it also counts how the atoms share the space.", "Our own script averages the atoms' charges, and gives any maximum of the density on a bond between two like atoms of a non-metal or metalloid to those atoms.", "Electrons between the atoms, as in an electride, count as an atom's unless the density has a maximum there.", "The values leave out spin–orbit coupling."], "caution": "The crystal's structure or ground state is in some doubt; see the notes after the results.", "values": {"mean_charges_e": {"Hf": 0.67, "N": -2.02}, "mean_basin_volumes_Å3": {"Hf": 19.2, "N": 11.6}}, "structure": {"cell": {"a": 5.561, "c": 15.535}, "sites": [["Hf", "18e", 0.3451, 0, 0.25], ["N", "6b", 0, 0, 0]], "relaxed_in": "r²SCAN", "starting_structure": "a calculated one, made by putting other elements into a structure from the Materials Project or the Crystallography Open Database and relaxing it with the learned potential PET-OMat"}, "ground_state": {"method": "r²SCAN", "program": "our DFT code", "energy_above_hull_meV_per_atom": 23, "magnetic_order": "none"}, "notes_on_the_results": {"notes": ["The remaining notes are on the crystal's structure and ground state.", "The crystal lies 23 meV per atom above another structure of this formula, one from Alexandria in space group P6_322."]}, "run_times": {"this_property": ["Our DFT code, r²SCAN single point with Bader charges (8 atoms, 9×9×9 k-mesh): 33 s on 4 vCPUs (AMD EPYC)."]}}